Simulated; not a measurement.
{"material": "amorphous Si₆₂C₃₈ at 2.555 g/cm³", "nominal_atomic_percent": {"C": 38.0, "Si": 62.0}, "how_its_cells_were_made": "Learned potentials (NEPs) cooled 6 melts of about 100 atoms (starting temperature 3300 to 3700 K) at 30 to 120 K/ps, at the stated density. Of several coolings of each, the amorphous one of lowest energy was annealed by the learned potential PET-MAD. The amorphous ones were 5 from the NEP fitted to PBEsol. VASP, in r²SCAN+rVV10 without spin, then relaxed each glass's atoms at 0 K. Springs hindered gas molecules from forming while it was hot. The density is an input. So fast a quench leaves far more dangling bonds than a real film has, and the composition may really crystallise or unmix.", "remarks": ["Some of these results are doubtful; see the notes after them."], "cell": "Number 3 of 5. One cell's values scatter about the glass's.", "atoms_in_the_cell": {"C": 38, "Si": 62}, "structure": {"method": "A learned potential's quench, last relaxed in r²SCAN+rVV10 by our DFT code.", "cubic_cell_side_angstrom": 11.262, "positions_angstrom": {"C": [[8.42, 6.58, 7.58], [4.35, 0.66, 1.09], [5.81, 7.36, 1.57], [9.53, 3.67, 6.97], [4.29, 9.08, 7.74], [8.69, 8.5, 0.76], [5.42, 6.6, 7.61], [3.16, 5.62, 1.47], [6.93, 6.59, 10.42], [6.58, 6.11, 4.64], [8.38, 5.81, 1.98], [4.09, 7.46, 10.27], [7.86, 8.36, 3.86], [0.83, 8.28, 5.24], [9.9, 5.84, 4.69], [2.95, 10.26, 10.16], [0.05, 5.85, 7.63], [1.11, 8.15, 8.61], [0.22, 9.56, 11.2], [3.81, 1.16, 7.89], [6.44, 2.31, 6.78], [9.9, 5.94, 10.46], [7.58, 3.97, 9.19], [6.34, 1.68, 10.04], [2.96, 8.75, 1.63], [5.99, 4.19, 0.8], [1.83, 5.7, 4.36], [6.02, 9.76, 10.47], [4.45, 4.54, 9.9], [0.86, 11.23, 8.59], [1.32, 6.74, 10.79], [4.19, 1.46, 4.2], [1.02, 3.62, 9.54], [0.11, 6.94, 1.97], [11.09, 0.52, 7.89], [8.91, 9.85, 9.06], [6.27, 11.04, 7.63], [1.28, 2.92, 6.42]], "Si": [[6.41, 3.32, 2.41], [3.17, 2.22, 0.97], [9.48, 2.3, 5.56], [5.94, 0.26, 0.02], [6.01, 7.73, 3.47], [11.09, 4.33, 10.89], [3.3, 5.04, 3.27], [0.24, 7.76, 7.02], [8.22, 2.2, 9.74], [7.63, 0.63, 6.48], [9.74, 5.55, 6.65], [8.29, 5.76, 9.42], [9.45, 0.66, 1.35], [6.09, 8.41, 7.35], [5.35, 1.19, 2.69], [10.17, 3.99, 4.06], [1.47, 1.95, 10.6], [4.98, 2.76, 5.57], [0.78, 11.11, 0.9], [1.1, 8.17, 0.89], [0.21, 6.76, 3.94], [3.07, 10.52, 0.79], [2.5, 7.35, 5.1], [6.86, 8.26, 0.15], [4.45, 10.76, 6.97], [3.48, 10.92, 4.74], [3.11, 2.81, 7.08], [8.29, 6.47, 3.83], [5.3, 6.27, 9.51], [0.02, 6.69, 9.42], [2.83, 2.62, 3.32], [9.26, 0.35, 8.29], [0.16, 3.88, 7.72], [7.29, 0.05, 1.99], [5.67, 1.39, 8.27], [1.18, 9.71, 9.62], [3.75, 7.36, 7.17], [0.23, 1.27, 6.21], [5.46, 4.65, 4.15], [9.6, 9.78, 10.94], [6.07, 3.54, 10.26], [2.85, 4.37, 8.91], [6.78, 5.86, 0.93], [3.74, 8.8, 3.52], [8.6, 9.38, 2.47], [7.02, 9.82, 8.87], [2.59, 0.54, 9.11], [1.24, 3.82, 4.7], [4.36, 9.19, 9.67], [4.13, 4.31, 0.5], [0.96, 10.43, 4.89], [6.84, 5.9, 6.59], [9.15, 8.41, 7.48], [9.51, 2.74, 0.37], [10.79, 10.63, 2.87], [9.63, 6.8, 0.97], [8.72, 3.95, 2.2], [4.01, 7.31, 0.92], [7.57, 3.74, 7.32], [1.27, 5.63, 1.0], [2.51, 6.97, 9.4], [7.72, 9.31, 5.62]]}}, "density": {"method": "It's an input.", "g_per_cm3": 2.55}, "pressure": {"method": "The static pressure at that density, in r²SCAN+rVV10 by our DFT code.", "known_error": "It was within 1.5 GPa of VASP's in 19 films. It depends on the quench, and isn't a prediction of a deposited film's stress.", "gpa": -8.7}, "thermal_conductivity": {"method": "Calculated by the harmonic theory of Allen and Feldman, in r²SCAN+rVV10 without spin, by our plane-wave PAW DFT code. That relaxed the cell's atoms again at its volume, to 0.003 eV/Å, and found its force constants by perturbation theory, at 500 eV and the k-point (¼, ¼, ¼). They were interpolated to 4×4×4 wavevectors. The long-ranged forces of the Born charges are left out in this cell, where the filled and empty levels at that k-point, which may be a defect's, lie within 0.5 eV, and the levels there are smeared by 0.05 eV. A mode's diffusivity sums its couplings to the others by the heat flux, and we gave that sum's delta function a Gaussian's standard deviation of 1.4 meV, which is four spacings of the lower half of the modes. The modes have Bose–Einstein statistics, and the structure is frozen at every temperature. Anharmonicity, the long free paths of sound waves, any electrons' heat and a film's interfaces are left out.", "known_error": "It failed its check, and can read far too low. For 17 films of silicon nitride, silicon and carbon at room temperature, it gave a median 0.7 of the measured value, and 0.4 to 1.0 for eight in ten. It told them apart no better than one constant does. Hydrogenated silicon came out at a third of the measured value, and a bulk diamond-like carbon at under a tenth. Three carbon films read 0.8 to 1.5 at room temperature, and 0.4 to 0.9 at 100 K.", "cautions": ["Some of these results are doubtful; see the notes after them."], "at_300_k_w_per_m_k": 1.06, "along_x_y_and_z_at_300_k_w_per_m_k": [1.2, 0.988, 0.977], "by_temperature_w_per_m_k": {"100 K": 0.496, "150 K": 0.736, "200 K": 0.891, "250 K": 0.99, "300 K": 1.06, "400 K": 1.13, "500 K": 1.17, "600 K": 1.19}, "notes_on_the_results": {"cautions": ["In this cell, halving or doubling the Gaussian changes the value at 300 K by 12%.", "In this cell, halving or doubling the Gaussian changes the value at 100 K by 24%."]}}, "notes_on_the_results": {"remarks": ["1 of the 6 melts ended with crystallites or stacked layers, and is left out."]}, "run_times": ["r²SCAN+rVV10 relaxation, perturbation theory and Allen–Feldman sums in our DFT code (100 atoms): 524 s on 16 vCPUs (AMD EPYC)."]}